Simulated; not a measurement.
{"formula": "SbO2", "space_group": "Pnna", "property": "Bader charges", "method": {"name": "r²SCAN, with Bader's analysis of the density", "program": "our DFT code", "known_error": "In our tests on over 100 crystals, our DFT code's and VASP's mean charges of an element differed by 0.01 e in the median, and by about 0.3 e at most, in perchlorates, where our DFT code's match a calculation with all the electrons."}, "notes": ["Sites are numbered by element in the order of the structure's list, and are given only where an element's atoms differ by 0.05 e or more.", "A Bader charge is not an oxidation state: in a salt it's usually smaller, and in an alloy it also counts how the atoms share the space.", "Our own script averages the atoms' charges, and gives any maximum of the density on a bond between two like atoms of a non-metal or metalloid to those atoms.", "The values leave out spin–orbit coupling.", "The remaining notes are on the crystal's structure and ground state.", "The gap in r²SCAN is typically 20 to 30% too narrow, by our tests."], "caution": "The crystal's structure or ground state is in some doubt; see the notes after the results.", "structure": {"cell": {"a": 5.505, "b": 11.863, "c": 4.84}, "sites": [["Sb", "4c", 0.25, 0, 0.2117], ["Sb", "4d", 0.6162, 0.25, 0.25], ["O", "8e", 0.0803, 0.0952, 0.9197], ["O", "8e", 0.139, 0.6906, 0.0029]], "relaxed_in": "r²SCAN", "starting_structure": "a calculated one from the Materials Project"}, "values": {"mean_charges_e": {"Sb": 2.59, "O": -1.3}, "charges_of_unlike_sites_e": {"Sb1": 2.05, "Sb2": 3.14}, "mean_basin_volumes_Å3": {"Sb": 13.2, "O": 13.1}}, "ground_state": {"method": "r²SCAN", "program": "our DFT code", "energy_above_hull_meV_per_atom": 5, "magnetic_order": "none"}, "notes_on_the_results": {"notes": ["The remaining notes are on the crystal's structure and ground state.", "The crystal lies 5 meV per atom above another structure of this formula, a measured one (COD 9005378) in space group C2/c."]}, "run_times": {"this_property": ["Our DFT code, r²SCAN single point with Bader charges (24 atoms, 120 k-points): 56 s on 4 vCPUs (AMD EPYC)."]}}